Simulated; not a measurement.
{"formula": "Li2C2", "space_group": "Immm", "property": "electronic permittivity and Born charges", "method": {"name": "HSE06 perturbation theory, with the ions held, on the structure from r²SCAN", "program": "dft", "known_error": "In our tests of HSE06 on 19 crystals without moments, the electronic permittivity was typically 2% from the measured one, and at worst 35% too low."}, "notes": ["The indices and the reflectance, at normal incidence, hold well below the gap and above the vibrations, and the polarisability is by Clausius and Mossotti's relation. A single permittivity is a mean over directions, and the single index and the reflectance follow from the mean electronic permittivity. The principal indices are listed lowest first, and the birefringence is their spread.", "Tensors have x along a and y in the plane of a and b, and a Born tensor is that of the atom at its site's listed position, with a row for each direction of the field.", "The structure's stability wasn't tested in HSE06.", "The remaining notes are on the crystal's structure and ground state.", "The gap in r²SCAN is typically 20 to 30% too narrow, by our tests."], "structure": {"cell": {"a": 3.611, "b": 4.822, "c": 5.358}, "sites": [["Li", "4i", 0, 0, 0.2387], ["C", "4g", 0, 0.3705, 0]], "relaxed_in": "r²SCAN", "starting_structure": "a measured one from the Crystallography Open Database"}, "values": {"electronic_permittivity": 3.08, "refractive_index": 1.76, "principal_refractive_indices": [1.668, 1.711, 1.88], "birefringence": 0.212, "reflectance_below_the_gap": 0.075, "electronic_polarisability_Å3_per_formula_unit": 4.56, "electronic_permittivity_tensor": [[2.78, 0, 0], [0, 3.53, 0], [0, 0, 2.93]], "born_charges_e": [{"site": "Li", "mean": 0.95, "tensor": [[0.98, 0, 0], [0, 0.92, 0], [0, 0, 0.96]]}, {"site": "C", "mean": -0.95, "tensor": [[-0.98, 0, 0], [0, -0.92, 0], [0, 0, -0.96]]}]}, "ground_state": {"method": "r²SCAN", "program": "dft", "energy_above_hull_meV_per_atom": 11, "magnetic_order": "none"}, "run_times": {"this_property": ["HSE06 single point (4 atoms, 45 k-points): 4 s on 16 vCPUs (AMD EPYC).", "HSE06 DFPT permittivity and Born charges with their ground state (4 atoms, 45 k-points, further k-points of its own for the field's response): 12 s on 16 vCPUs (AMD EPYC).", "Together these used 4.3 vCPU-minutes."]}}